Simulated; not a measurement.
{"material": "amorphous SiO₂/largely crystalline HfO₂ with an oxide layer of 75% Lu and 25% La", "family": "dipole layers between amorphous silica and largely crystalline hafnia", "design": {"dopant": "La", "codopant": "Lu", "share": 75}, "added_cations_1e14_per_cm2": {"La": 1.81, "Lu": 5.44}, "method": "Learned potentials made this structure. NEP89 quenched the two films, and PET-MAD relaxed them, and then, with every mass set to 25 u, melted the middle of the stack at 5000 K, held it at 3200 K for 4.5 ps, cooled it to 1400 K in 9 ps and then to 100 K, and relaxed it. r²SCAN at 500 eV (PAW, Γ point, dipole correction) then relaxed it for up to 12 steps, towards 0.12 eV/Å. Atoms tagged 0 stayed where the potentials put them, and those tagged 2 moved as one body. The undoped stacks' and crystalline oxides' values were calculated beforehand in the DFT code, with the same PAW files. A threshold shift is the vacuum step of a blank, which is the same stack with a layer of HfO₂, less this stack's.", "check_against_measurements": "This method missed its check: for six elements, differences between mean shifts were 0.32 V off, where 0.25 was allowed and predicting no change gives 0.44. That supports a large change's direction, and not its size. The other quantities are unchecked. No measured shift was compared for Lu.", "limits": "There is no silicon channel, gate metal or fixed charge, and the layer was put at the interface by hand. The potentials have no explicit long-range electrostatics. PET-MAD's energies favour large dipoles more than r²SCAN's do, so it probably exaggerates differences between layers. The slab's free faces can set its gap. The melt's height is fixed by an assumed volume for each oxide, which the added thickness mostly repeats.", "note": "This is one small glass. Its step scatters from glass to glass by 0.6 to 1.2 V, depending on the layer, so only the mean of many is a prediction. A state's shares are as the DFT code divides it among the atoms, and another division would give other shares.", "zero_of_the_shifts": "The blank only adds HfO₂ to HfO₂, which should shift nothing, yet its vacuum step lies 0.26 ± 0.05 V from that of the stack with no layer, for an unknown cause. So the zero of these shifts is unsure by about that much, and those from the blank were mostly more negative than the measured ones.", "threshold_shift_of_all_cells_V": {"mean": -0.294, "standard_error": 0.073, "cells": 128, "mean_from_the_stack_with_no_layer": -0.029}, "r2SCAN": {"vacuum_step_hafnia_less_silica_eV": -0.503, "slab_gap_eV": 4.14, "highest_filled_state_shares": {"O": 0.94, "Si": 0.0, "Hf": 0.04, "Lu": 0.01, "La": 0.0}, "lowest_empty_state_shares": {"O": 0.2, "Si": 0.03, "Hf": 0.03, "Lu": 0.03, "La": 0.71}, "threshold_shift_V": -0.726, "largest_force_left_eV_per_angstrom": 0.281, "dopants": {"La": {"effective_coordination_number": 5.91, "oxygen_bond_angstrom": 2.489, "share_of_its_oxygens_on_Si": 0.46, "share_of_its_oxygens_on_Hf": 0.62}, "Lu": {"effective_coordination_number": 4.88, "oxygen_bond_angstrom": 2.185, "share_of_its_oxygens_on_Si": 0.7, "share_of_its_oxygens_on_Hf": 0.41}}, "Si_O_Si_bridges": 37, "oxygens_on_one_Si": 22, "O_O_bonds": 0}, "structure_from_the_learned_potentials": {"cell_angstrom": [10.5, 10.5, 29.0], "elements": "O Si O O Si Si O O O O O Si O Si O Si O O Si O O O O Si Si O Si O Si O Si O O O Si Si O O Si O O O Si O Si O Si Si Si O O O Si Si O O O Si O O O O O O O Si O O O O O O O O O Hf Hf O O O O O O O O Hf O O O O O O O Hf O O O O O O Hf Hf O O O O Hf O Hf Hf O O O Hf Hf O O O O Hf O O O Hf O Hf O O O Hf Hf Hf O Hf O Hf O Hf Hf Hf Hf O O Hf Lu O O O Lu O O Lu O O Lu Lu O La O O La O Lu O", "tags": "10000011001001100010110110111100101010111001000100110000111000100000101021221112222212211222121221111221111112211112122111212222222222111122111111111111111111111111", "positions_angstrom": [[8.244, 9.775, 9.752], [5.124, 1.172, 6.354], [5.323, 3.706, 8.692], [8.865, 1.651, 6.057], [7.66, 2.62, 6.576], [10.136, 1.412, 7.027], [7.076, 7.116, 12.513], [3.548, 1.01, 10.29], [8.237, 4.099, 6.323], [4.528, 6.225, 8.698], [10.231, 9.032, 12.31], [8.641, 9.618, 8.184], [7.549, 8.554, 5.332], [3.106, 8.862, 14.672], [2.64, 2.654, 12.154], [0.167, 6.698, 8.718], [8.772, 8.165, 7.482], [3.753, 8.69, 9.159], [2.96, 10.089, 9.585], [9.89, 0.076, 7.905], [9.182, 1.511, 10.39], [1.258, 0.479, 12.875], [0.75, 8.021, 7.922], [9.474, 4.144, 12.298], [1.289, 9.464, 12.23], [2.434, 0.303, 8.218], [6.589, 5.535, 12.769], [8.866, 7.221, 14.94], [2.693, 2.395, 10.555], [3.237, 3.906, 9.999], [5.025, 7.752, 8.742], [9.002, 6.321, 5.513], [6.47, 1.507, 10.268], [10.246, 2.674, 8.056], [8.016, 10.492, 16.192], [6.013, 2.256, 8.889], [2.596, 5.785, 14.217], [3.163, 4.462, 7.294], [10.193, 2.629, 9.734], [9.844, 3.912, 10.673], [5.285, 5.044, 11.993], [3.552, 1.296, 5.974], [1.809, 5.321, 6.992], [7.913, 4.652, 12.405], [9.44, 5.14, 6.542], [1.423, 5.681, 8.545], [2.34, 0.419, 6.608], [8.975, 6.247, 16.217], [8.935, 7.883, 5.873], [7.305, 10.165, 7.459], [1.926, 9.526, 10.724], [8.44, 10.297, 17.801], [4.047, 4.688, 8.686], [1.264, 8.144, 6.373], [5.156, 1.198, 7.992], [0.493, 4.634, 6.272], [6.296, 7.822, 9.752], [7.817, 0.661, 10.634], [4.497, 8.034, 14.709], [9.471, 5.82, 8.019], [0.996, 1.225, 6.202], [10.416, 8.448, 5.469], [1.198, 2.141, 10.042], [2.024, 6.709, 6.126], [6.22, 2.295, 5.864], [6.49, 9.203, 6.411], [7.465, 2.416, 8.18], [5.609, 8.139, 7.266], [9.965, 7.164, 10.077], [2.268, 9.375, 6.085], [7.762, 0.026, 12.089], [5.518, 10.246, 5.676], [4.62, 5.063, 23.618], [3.093, 10.476, 17.837], [7.105, 10.312, 21.85], [8.58, 3.312, 23.237], [9.799, 6.902, 19.524], [5.691, 1.632, 19.991], [0.756, 6.99, 18.13], [1.855, 3.309, 21.851], [4.622, 8.561, 23.614], [7.102, 3.313, 21.855], [9.827, 3.321, 21.65], [4.623, 1.562, 23.615], [3.362, 10.466, 14.6], [5.99, 5.063, 22.145], [4.58, 10.314, 21.658], [5.777, 3.384, 18.017], [7.096, 9.145, 16.096], [1.855, 6.809, 21.854], [2.18, 1.557, 23.665], [9.875, 1.564, 23.603], [8.476, 1.486, 19.773], [0.741, 5.06, 22.136], [0.585, 10.334, 17.988], [7.434, 8.564, 23.666], [2.179, 5.057, 23.666], [0.524, 1.564, 19.951], [5.727, 8.486, 19.946], [3.189, 1.574, 19.784], [1.852, 1.591, 18.255], [0.744, 8.558, 22.134], [4.576, 6.814, 21.659], [6.001, 6.779, 17.943], [0.499, 8.648, 20.009], [3.03, 3.27, 17.852], [6.988, 1.637, 18.371], [8.524, 5.172, 19.626], [7.02, 8.577, 18.291], [0.745, 1.558, 22.133], [7.435, 1.561, 23.665], [5.767, 5.071, 19.953], [8.472, 8.564, 19.681], [9.722, 10.299, 19.529], [4.32, 3.341, 19.531], [2.18, 8.56, 23.665], [3.254, 8.468, 19.383], [7.104, 6.812, 21.855], [1.857, 10.31, 21.848], [2.517, 1.694, 14.131], [0.398, 3.186, 17.949], [1.19, 2.06, 15.486], [9.873, 5.065, 23.611], [9.651, 3.294, 19.566], [9.875, 8.561, 23.606], [8.581, 6.81, 23.238], [4.575, 3.318, 21.66], [9.827, 6.813, 21.649], [7.433, 5.062, 23.668], [3.325, 3.308, 23.244], [8.581, 10.311, 23.235], [5.992, 1.562, 22.143], [9.83, 10.313, 21.649], [3.327, 10.308, 23.241], [3.23, 5.055, 19.836], [7.099, 4.98, 18.27], [3.385, 6.353, 17.624], [4.406, 6.712, 19.427], [3.327, 6.808, 23.244], [5.993, 8.563, 22.143], [4.343, 10.3, 19.498], [8.31, 3.228, 18.02], [0.452, 5.041, 19.988], [1.847, 8.712, 17.915], [9.571, 0.569, 13.118], [10.494, 5.245, 12.889], [6.143, 5.687, 14.361], [2.067, 8.409, 15.874], [6.624, 7.777, 14.51], [2.136, 8.484, 13.287], [9.546, 2.762, 13.199], [0.655, 6.678, 14.244], [7.324, 1.456, 16.292], [8.641, 7.016, 17.661], [1.749, 5.042, 18.266], [3.393, 4.571, 12.665], [5.893, 10.323, 18.206], [9.569, 3.034, 15.853], [7.872, 5.047, 16.303], [3.735, 3.318, 14.382], [4.218, 5.255, 15.755], [10.424, 5.476, 16.002], [8.135, 7.875, 10.844], [9.175, 0.168, 15.103]]}, "structure_after_r2SCAN": {"cell_angstrom": [10.5, 10.5, 29.0], "elements": "O Si O O Si Si O O O O O Si O Si O Si O O Si O O O O Si Si O Si O Si O Si O O O Si Si O O Si O O O Si O Si O Si Si Si O O O Si Si O O O Si O O O O O O O Si O O O O O O O O O Hf Hf O O O O O O O O Hf O O O O O O O Hf O O O O O O Hf Hf O O O O Hf O Hf Hf O O O Hf Hf O O O O Hf O O O Hf O Hf O O O Hf Hf Hf O Hf O Hf O Hf Hf Hf Hf O O Hf Lu O O O Lu O O Lu O O Lu Lu O La O O La O Lu O", "tags": "10000011001001100010110110111100101010111001000100110000111000100000101021221112222212211222121221111221111112211112122111212222222222111122111111111111111111111111", "positions_angstrom": [[8.262, 9.785, 9.75], [5.124, 1.172, 6.354], [5.323, 3.706, 8.692], [8.865, 1.651, 6.057], [7.66, 2.62, 6.576], [10.136, 1.412, 7.027], [7.261, 7.105, 12.549], [3.618, 1.068, 10.244], [8.237, 4.099, 6.323], [4.528, 6.225, 8.698], [10.71, 8.939, 12.532], [8.641, 9.618, 8.184], [7.549, 8.554, 5.332], [3.564, 9.074, 14.495], [2.715, 2.752, 12.106], [0.167, 6.698, 8.718], [8.772, 8.165, 7.482], [3.753, 8.69, 9.159], [3.024, 10.131, 9.556], [9.89, 0.076, 7.905], [9.244, 1.53, 10.398], [1.544, 0.581, 12.864], [0.75, 8.021, 7.922], [9.558, 4.241, 12.154], [1.661, 9.572, 12.245], [2.434, 0.303, 8.218], [6.672, 5.545, 12.622], [9.329, 7.735, 14.664], [2.727, 2.424, 10.538], [3.23, 3.943, 9.969], [5.025, 7.752, 8.742], [9.002, 6.321, 5.513], [6.514, 1.496, 10.262], [10.246, 2.674, 8.056], [8.223, 10.935, 15.845], [6.013, 2.256, 8.889], [2.703, 5.907, 13.917], [3.163, 4.462, 7.294], [10.242, 2.644, 9.71], [9.911, 3.99, 10.539], [5.447, 5.2, 11.661], [3.552, 1.296, 5.974], [1.809, 5.321, 6.992], [7.961, 4.595, 12.26], [9.44, 5.14, 6.542], [1.423, 5.681, 8.545], [2.34, 0.419, 6.608], [9.367, 6.802, 15.968], [8.935, 7.883, 5.873], [7.305, 10.165, 7.459], [1.955, 9.633, 10.654], [8.614, 10.824, 17.464], [4.047, 4.688, 8.686], [1.264, 8.144, 6.373], [5.156, 1.198, 7.992], [0.493, 4.634, 6.272], [6.282, 7.844, 9.748], [7.874, 0.676, 10.643], [4.862, 8.14, 14.655], [9.471, 5.82, 8.019], [0.996, 1.225, 6.202], [10.416, 8.448, 5.469], [1.237, 2.139, 10.028], [2.024, 6.709, 6.126], [6.22, 2.295, 5.864], [6.49, 9.203, 6.411], [7.465, 2.416, 8.18], [5.609, 8.139, 7.266], [9.981, 7.184, 10.075], [2.268, 9.375, 6.085], [7.943, 0.028, 12.09], [5.518, 10.246, 5.676], [4.844, 5.618, 23.214], [3.313, 10.986, 17.431], [7.328, 10.866, 21.446], [8.803, 3.867, 22.833], [10.028, 7.471, 19.16], [5.915, 2.196, 19.577], [0.994, 7.529, 17.777], [2.078, 3.863, 21.447], [4.846, 9.115, 23.21], [7.325, 3.868, 21.451], [10.051, 3.875, 21.246], [4.846, 2.116, 23.211], [3.891, 10.67, 14.364], [6.213, 5.618, 21.741], [4.804, 10.869, 21.254], [5.963, 3.938, 17.583], [7.367, 9.555, 15.727], [2.078, 7.363, 21.45], [2.404, 2.111, 23.261], [10.098, 2.119, 23.199], [8.672, 2.066, 19.344], [0.965, 5.614, 21.732], [0.781, 10.861, 17.6], [7.658, 9.118, 23.262], [2.403, 5.611, 23.262], [0.727, 2.115, 19.543], [5.945, 9.015, 19.549], [3.41, 2.131, 19.313], [2.047, 2.108, 17.741], [0.968, 9.113, 21.73], [4.8, 7.369, 21.255], [6.287, 7.33, 17.482], [0.735, 9.21, 19.608], [3.249, 3.854, 17.41], [7.186, 2.176, 17.946], [8.735, 5.71, 19.202], [7.254, 9.125, 17.954], [0.968, 2.113, 21.73], [7.659, 2.116, 23.261], [5.99, 5.628, 19.533], [8.694, 9.121, 19.357], [9.942, 10.86, 19.146], [4.51, 3.879, 19.139], [2.404, 9.115, 23.261], [3.48, 9.009, 19.014], [7.327, 7.366, 21.451], [2.081, 10.864, 21.444], [2.868, 1.818, 14.052], [0.594, 3.71, 17.556], [1.644, 2.28, 15.507], [10.097, 5.619, 23.207], [9.848, 3.832, 19.165], [10.098, 9.115, 23.202], [8.804, 7.365, 22.834], [4.798, 3.872, 21.256], [10.051, 7.368, 21.245], [7.656, 5.616, 23.264], [3.549, 3.862, 22.84], [8.804, 10.865, 22.831], [6.216, 2.116, 21.739], [10.054, 10.867, 21.245], [3.551, 10.863, 22.837], [3.435, 5.582, 19.49], [7.293, 5.521, 17.882], [3.638, 6.822, 17.287], [4.614, 7.245, 19.028], [3.55, 7.363, 22.84], [6.216, 9.117, 21.739], [4.55, 10.855, 19.09], [8.511, 3.796, 17.544], [0.65, 5.579, 19.603], [2.062, 9.256, 17.577], [9.842, 0.664, 12.933], [10.464, 5.408, 12.773], [6.142, 5.586, 14.156], [2.372, 8.823, 15.595], [6.937, 7.676, 14.656], [2.758, 8.671, 13.046], [9.79, 2.862, 13.022], [0.831, 7.024, 13.815], [7.53, 1.908, 15.87], [8.96, 7.633, 17.331], [1.918, 5.587, 17.898], [3.592, 4.684, 12.47], [6.097, 10.865, 17.81], [9.839, 3.452, 15.513], [8.039, 5.823, 15.887], [4.044, 3.432, 14.141], [4.304, 5.336, 15.581], [10.708, 5.871, 15.798], [8.096, 7.847, 10.792], [9.514, 0.632, 14.925]]}, "run_times": ["melt and quench of 2 cells with the learned potential PET-MAD, 64 runs (164 atoms): 2,063 to 4,478 s each on 4 vCPUs (AMD EPYC, Intel Xeon).", "r²SCAN relaxation, 128 runs (164 atoms): 134 to 1,118 s each on 16 vCPUs (AMD EPYC, Intel Xeon).", "HSE06 single point, 4 runs (164 atoms): 460 to 933 s each on 16 vCPUs (AMD EPYC, Intel Xeon)."]}